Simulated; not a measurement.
{"formula": "CaAgAu4In2", "space_group": "R-3m", "property": "relaxed structure and formation energy", "method": {"name": "r²SCAN", "program": "dft", "known_error": "On alloys and other crystals with few anions or none in our tests, it missed measured formation enthalpies by 0.05 eV per atom and volumes by 1.5% on average. Its competing phases and elements may have used any of our builds. Put on one zero, their energies agreed within 0.13 meV per atom in nine of ten, but about one magnetic run in fifty ended in another state."}, "notes": ["A learned potential took the relaxation's first steps, and DFT finished it. No distortion of lower symmetry was looked for, except any that an order of spins or orbitals brings, so the crystal may be unstable against one.", "The values with spin–orbit coupling rest on a further run, with no atom moved. All the others leave it out.", "The hull is built from a list of measured and predicted phases of these elements, in the same method. Most of those were relaxed by a learned potential and then loosely by DFT, which in a few left the potential's cell as it was.", "In our tests the cohesive energies of 22 transition metals missed by 0.4 eV per atom on average, and a compound carries its elements' errors in proportion.", "The states at the Fermi level are averaged over about 0.1 eV.", "A label such as Au1 counts that element's sites, in the structure's order.", "The formation energy is relative to fcc Ca, fcc Ag, fcc Au and tetragonal In.", "Our list of phases has no other structure of this formula, so none was compared."], "structure": {"cell": {"a": 4.699, "c": 25.799}, "sites": [["Ca", "3a", 0, 0, 0], ["Ag", "3b", 0, 0, 0.5], ["Au", "6c", 0, 0, 0.128], ["Au", "6c", 0, 0, 0.3906], ["In", "6c", 0, 0, 0.2452]], "relaxed_in": "r²SCAN", "before_relaxation": {"source": "a calculated one from the Alexandria database", "space_group": "R-3m", "cell": {"a": 4.837, "c": 24.386}, "sites": [["Ca", "3a", 0, 0, 0], ["Ag", "3b", 0, 0, 0.5], ["Au", "6c", 0, 0, 0.1278], ["Au", "6c", 0, 0, 0.3832], ["In", "6c", 0, 0, 0.2492]]}}, "values": {"formation_energy_eV_per_atom": -0.372, "energy_above_hull_meV_per_atom": 79, "cohesive_energy_eV_per_atom": 3.3, "band_gap_eV": 0.0, "states_at_fermi_level_per_eV_per_atom": 0.37, "unenhanced_sommerfeld_coefficient_mJ_per_K2_per_mol_of_atoms": 0.87, "density_g_per_cm3": 11.77, "volume_Å3_per_atom": 20.56, "magnetic_order": "none", "formation_energy_with_spin_orbit_eV_per_atom": -0.365, "band_gap_with_spin_orbit_eV": 0.0, "states_at_fermi_level_with_spin_orbit_per_eV_per_atom": 0.37, "dimensions_of_bonding": 3, "is_polar": false, "nearest_neighbours_Å": {"Ag–Au": 2.82, "Au–In": 2.83, "Ca–Au": 3.09}, "neighbours": {"Ca": "8 Au (6 at 3.09 and 2 at 3.30 Å) and 6 In at 3.54 Å", "Ag": "8 Au (2 at 2.82 and 6 at 2.89 Å) and 6 In at 3.39 Å", "Au1": "3 Ag at 2.89 Å, 4 In (3 at 2.90 and 1 at 3.02 Å), 6 Au (3 at 3.27 and 3 at 3.37 Å) and 1 Ca at 3.30 Å", "Au2": "1 Ag at 2.82 Å, 3 In at 2.83 Å, 3 Ca at 3.09 Å and 3 Au at 3.27 Å", "In": "7 Au (3 at 2.83, 3 at 2.90 and 1 at 3.02 Å), 3 Ag at 3.39 Å and 3 Ca at 3.54 Å"}, "lowest_mixture_of_other_formulas": [{"formula": "Ca4Au10In3", "space_group": "Cmce", "share_of_atoms": 0.531, "formation_energy_eV_per_atom": -0.668, "structure_is_from": "the Materials Project"}, {"formula": "AuIn", "space_group": "Cmcm", "share_of_atoms": 0.271, "formation_energy_eV_per_atom": -0.28, "structure_is_from": "our own calculations"}, {"formula": "Ag3Au", "space_group": "Pm-3m", "share_of_atoms": 0.167, "formation_energy_eV_per_atom": -0.059, "structure_is_from": "the Materials Project"}, {"formula": "AuIn2", "space_group": "Fm-3m", "share_of_atoms": 0.031, "formation_energy_eV_per_atom": -0.312, "structure_is_from": "the Materials Project"}], "energy_above_that_mixture_meV_per_atom": 79}, "notes_on_the_results": {"notes": ["No lower state came from starting with parallel spins."]}, "run_times": {"relaxation_and_ground_state": ["The learned potential PET-MAD, first guess at the structure, which DFT may not use (8 atoms): 11 s on 4 vCPUs (AMD EPYC).", "r²SCAN single point, 5 runs (8 atoms): from 9 s (64 k-points, spin-polarised) to 18 s (578 k-points) on 4 vCPUs (Intel Xeon), summing to 61 s.", "r²SCAN relaxation, 2 runs (8 atoms, 256 k-points): 12 s (2 steps) and 48 s (12 steps) on 4 vCPUs (Intel Xeon).", "r²SCAN single point with band energies (8 atoms, 338 k-points, bands at 154 k-points): 10 s on 16 vCPUs (AMD EPYC).", "r²SCAN single point with density of states (8 atoms, 108 k-points, 864-point k-mesh for the density of states): 17 s on 4 vCPUs (Intel Xeon).", "r²SCAN+SOC single point with density of states (8 atoms, 108 k-points, 864-point k-mesh for the density of states): 18 s on 16 vCPUs (AMD EPYC).", "Together these used 17 vCPU-minutes."]}}